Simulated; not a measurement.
{"formula": "Nb2NiRuSn2", "space_group": "I-42d", "property": "point defect", "of": {"defect": "Sb on Sn's site"}, "method": {"name": "r²SCAN supercell at one k-point, searched from several starting structures in PBEsol, corrected for its size, and set against HSE06's band edges", "program": "VASP 6.6.1, with our DFT code for the band edges and the permittivity, and pydefect 0.10.1 for the correction"}, "notes": ["Charges from +1 to −1 were calculated, in a supercell of 60 atoms whose images lie 11.4 Å apart. There, at one mean-value k-point, away from Γ, VASP relaxed ten defect structures with PBEsol, and then, with r²SCAN, the best at each charge that the defect held. A relaxation stops, often at its first step in the second functional, once it is predicted to gain under 4 meV more in the first or 8 meV in the second, and that gain is counted. One that runs out of steps may have up to 50 meV left. The size correction (after Kumagai and Oba) uses a static permittivity of 35 to 36 by axis.", "Only the nearest neighbours are listed, so longer bonds may be left out.", "The remaining notes are on the crystal's structure and ground state.", "In an intermetallic compound, boride, carbide or silicide of a transition metal, the gap in r²SCAN can be too wide as well as too narrow."], "values": {"host_band_gap_eV": 0.57, "stable_charges": [1, 0], "further_charges_may_be_stable": true, "transition_levels": [{"charges": "+1/0", "above_valence_band_eV": 0.56, "below_conduction_band_eV": 0.01, "kind": "shallow donor"}], "formation_energy_with_fermi_level_at_valence_band_top_eV": {"+1": -0.47, "0": 0.1}, "formation_energy_with_fermi_level_in_mid_gap_eV": -0.18, "growth_for_these_energies": {"favours_the_defect": "most", "chemical_potentials_from_elements_at_0_K_eV": {"Sb": -0.73, "Sn": -0.34}, "in_equilibrium_with": ["solid Nb₄Ni₅Sn₅ from OQMD", "solid NbNi₃ from the Materials Project", "solid Nb₃Sb from the Materials Project", "solid NbRuSb from the Materials Project"]}}, "structure": {"cell": {"a": 6.085, "c": 12.134}, "sites": [["Nb", "8d", 0.2532, 0.25, 0.125], ["Ni", "4a", 0, 0, 0], ["Ru", "4b", 0, 0, 0.5], ["Sn", "8d", 0.7626, 0.25, 0.125]], "relaxed_in": "r²SCAN", "starting_structure": "a calculated one from the Open Quantum Materials Database"}, "ground_state": {"method": "r²SCAN", "program": "our DFT code", "energy_above_hull_meV_per_atom": 0, "magnetic_order": "none"}, "notes_on_the_results": {"notes": ["Aligned by the mean electrostatic potential, HSE06's valence-band top lies 0.32 eV below r²SCAN's, and its conduction-band bottom 0.10 eV below r²SCAN's, whose gap is 0.34 eV with the supercell's settings. These values leave out spin–orbit coupling, which hardly changes the ground state's gap. Unless it is said below, a deep level stays put while those edges move, so its depth changes by that edge's shift.", "The level (+1/0) is shallow: no deeper state of its electron was found by a search that began in PBEsol, and a hydrogen-like model with a calculated band mass of 0.73 free-electron masses binds it by under 0.01 eV.", "At a charge of +1, it has 2 Ni at 2.56 Å, 2 Ru at 2.65 Å and 6 Nb at 2.99 to 3.12 Å, where Sn had 2 Ni at 2.59 Å, 2 Ru at 2.68 Å and 6 Nb at 2.99 to 3.10 Å.", "This method can miss carriers that trap themselves on low-spin Co in its oxides, so it may miss one on Ni and Ru here, and a shallow level may in truth be deep. At a charge of −1 the extra electrons spread widely from each of the search's usual starting structures that settled in PBEsol, whose conduction band lies too low. So four distorted starting structures were relaxed again at a k-point where that band lies 0.37 eV higher. None gave a settled structure with those electrons localised in the gap. A DX centre isn't ruled out.", "With the Fermi level less than 0.47 eV above the valence-band top its energy is below zero, so it would form until it had pushed the Fermi level back."], "on_the_method": {"known_error": "Twenty donors' levels were 0.15 eV from measured ones on average, but the seven deeper than 0.1 eV were 0.4 off and the worst 1.4; formation energies were 0.5 eV off for Schottky and Frenkel pairs, nearly all in halides, and a like calculation of neutral oxygen vacancies was 0.8 eV off."}}, "run_times": {"this_property": ["Our DFT code, r²SCAN single point (12 atoms, 75 k-points): 10 s on 4 vCPUs (AMD EPYC).", "Our DFT code, HSE06 single point with band energies (12 atoms, 75 k-points, bands at 5 k-points): 2.4 min on 16 vCPUs (AMD EPYC).", "Our DFT code, r²SCAN single point with band energies (12 atoms, 75 k-points, bands at 4 k-points): 8 s on 4 vCPUs (AMD EPYC).", "Our DFT code, r²SCAN DFPT Γ-point phonons, permittivity and Born charges with their ground state (12 atoms, 200 k-points, further k-points of its own for the field's response): 2.6 min on 16 vCPUs (AMD EPYC).", "pydefect, finite-size charge corrections, 9 runs: 2 s each on 4 vCPUs (AMD EPYC), summing to 18 s.", "Its runs, timed or not, include those on the perfect crystal, and any on an element, but not those behind its hull of competing phases."]}}